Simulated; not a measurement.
{"formula": "C24H30N4O6P2", "space_group": "P-1", "property": "refractive index and optical absorption", "method": {"name": "r²SCAN+rVV10 by independent particles, moved to HSE06's gap, without excitons, local fields, phonons or spin–orbit coupling", "program": "dft", "known_error": "In our tests on three crystals of molecules or rare-gas atoms the refractive index was 6 to 9% too high, partly because their relaxed cells are denser than the measured ones."}, "notes": ["Local fields, which are strong in a molecule or a molecular ion, would lower the index most along its bonds, and can halve the birefringence, though they hardly changed a carbonate's.", "The onsets rest on HSE06's gap, which is too narrow in such crystals, and leave out excitons, which lower a real edge and so take back much of that error, or reverse it. In our two tests, that gap lay 0.3 and 0.4 eV above the measured edge of absorption.", "The remaining notes are on the crystal's structure and ground state.", "In a crystal of molecules, the gap in r²SCAN+rVV10 was typically 35 to 45% narrower than by G₀W₀ in our tests."], "structure": {"cell": {"a": 7.855, "b": 9.306, "c": 9.668, "alpha": 119.79, "beta": 101.23, "gamma": 98.67}, "sites": [["C", "2i", -0.0204, 0.1688, 0.4682], ["C", "2i", 0.0023, 0.1634, 0.2109], ["C", "2i", 0.045, 0.5911, 0.0514], ["C", "2i", 0.0613, 0.2926, 0.9177], ["C", "2i", 0.1757, 0.4115, 0.4908], ["C", "2i", 0.2288, 0.5007, 0.669], ["C", "2i", 0.2465, 0.3527, 0.9869], ["C", "2i", 0.2383, 0.6512, 0.1209], ["C", "2i", 0.2608, 0.4963, 0.4229], ["C", "2i", 0.3346, 0.5319, 0.0894], ["C", "2i", 0.3497, 0.6624, 0.7656], ["C", "2i", 0.3833, 0.6567, 0.5277], ["H", "2i", 0.0065, 0.8449, 0.1635], ["H", "2i", -0.0202, 0.2483, 0.1667], ["H", "2i", 0.0809, 0.7516, 0.4392], ["H", "2i", 0.1251, 0.9378, 0.8435], ["H", "2i", 0.1261, 0.9494, 0.6297], ["H", "2i", 0.0868, 0.1364, 0.5275], ["H", "2i", 0.1076, 0.1051, 0.167], ["H", "2i", 0.1728, 0.4449, 0.7311], ["H", "2i", 0.2322, 0.436, 0.2891], ["H", "2i", 0.326, 0.2618, 0.9595], ["H", "2i", 0.3848, 0.7402, 0.9012], ["H", "2i", 0.3819, 0.0565, 0.5687], ["H", "2i", 0.4523, 0.7258, 0.4819], ["H", "2i", 0.4809, 0.5776, 0.1441], ["H", "2i", 0.5182, 0.8646, 0.7732], ["P", "2i", 0.3598, 0.8804, 0.2421], ["O", "2i", 0.2927, 0.9763, 0.3898], ["O", "2i", 0.3425, 0.9422, 0.1236], ["O", "2i", 0.4361, 0.1132, 0.6965], ["N", "2i", 0.0507, 0.2569, 0.3931], ["N", "2i", 0.4256, 0.7388, 0.696]], "relaxed_in": "r²SCAN+rVV10", "starting_structure": "a measured one from the Crystallography Open Database"}, "values": {"refractive_index_at_long_wavelengths": 1.79, "electronic_permittivity": 3.21, "refractive_index_at_589_nm": 1.85, "refractive_index_at_589_nm_by_polarisation": {"at 3° from c": 1.71, "at 30° from a": 1.78, "at 52° from b": 2.04}, "birefringence_at_long_wavelengths": 0.272, "birefringence_at_589_nm": 0.333, "abbe_number": 18, "onset_of_direct_absorption_at_1_per_μm_eV": 4.0, "onset_above_band_gap_eV": 0.04, "onset_of_direct_absorption_at_10_per_μm_eV": 4.09, "direct_absorption_at_589_nm_per_μm": 0, "efficiency_of_an_ideal_solar_cell_0.5_μm_thick_by_direct_absorption_percent": 0.0}, "ground_state": {"method": "r²SCAN+rVV10", "program": "dft", "energy_above_hull_meV_per_atom": 158, "magnetic_order": "none"}, "notes_on_the_results": {"notes": ["Every transition is moved up by 0.78 eV, which makes the least direct gap 3.98 eV, as in HSE06. The band gap in HSE06 is 3.96 eV, and without phonons nothing is absorbed between the two.", "The transition across r²SCAN+rVV10's least direct gap, at Γ, is weak: its Kane energy 2|p|²/m is 0.05 eV, as a mean over polarisations. The first transition at that point whose mean Kane energy is 1 eV or more lies 0.63 eV higher.", "Some polarisation reaches 1 per μm at 3.98 eV, and at 4.06 eV all of them do, a spread of 0.08 eV. The first polarisation lies at 29° from b and the last at 21° from c, 76° apart.", "Up to 11 eV, the mean ε₂, smoothed by 0.1 eV, has 6 peaks, of which the lowest in energy and the most prominent are 1.9 at 4.2 eV, 5.7 at 4.7 eV, 2.8 at 6.2 eV and 1.5 at 7.8 eV.", "The remaining notes are on the crystal's structure and ground state.", "Its volume ends 6% smaller than in the measured structure from which it began. The calculation leaves out thermal and zero-point expansion."]}, "run_times": {"this_property": ["HSE06 single point with band energies (66 atoms, 12 k-points, bands at 7 k-points): 31 s on 16 vCPUs (Intel Xeon).", "r²SCAN+rVV10 single point with independent-particle optics (66 atoms, 36 k-points, 244 bands, k·p interpolation between the k-points): 99 s on 16 vCPUs (Intel Xeon).", "r²SCAN+rVV10 single point with independent-particle optics (66 atoms, 36 k-points, 1 k-point for the optics, 89 empty bands): 25 s on 16 vCPUs (AMD EPYC).", "Together these used 41 vCPU-minutes."]}}